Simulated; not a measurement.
{"formula": "Ag2GaAlS4", "space_group": "I-4", "property": "band gap", "method": {"name": "HSE06, without phonons or spin–orbit coupling, but for the values that name the coupling", "program": "dft", "known_error": "In our tests on 80 compounds of Cu or Ag, HSE06 missed the measured gap by 0.35 eV on average, and was usually too narrow."}, "structure": {"cell": {"a": 5.746, "c": 10.355}, "sites": [["Ag", "2a", 0, 0, 0], ["Ag", "2c", 0, 0.5, 0.25], ["Ga", "2b", 0, 0, 0.5], ["Al", "2d", 0, 0.5, 0.75], ["S", "8g", 0.2077, 0.2514, 0.6262]], "relaxed_in": "r²SCAN", "starting_structure": "a calculated one from the Open Quantum Materials Database"}, "values": {"band_gap_eV": 2.71, "gap_type": "direct", "valence_top_at": "Γ", "conduction_bottom_at": "Γ", "least_direct_gap_eV": 2.71, "band_gap_with_spin_orbit_eV": 2.69}, "ground_state": {"method": "r²SCAN", "program": "dft", "energy_above_hull_meV_per_atom": 1, "band_gap_eV": 2.05, "magnetic_order": "none"}, "notes_on_the_results": {"notes": ["The gap with spin–orbit coupling is HSE06's, less the 0.02 eV that the coupling takes from the gap in r²SCAN on this structure."]}, "run_times": {"this_property": ["HSE06 single point with band energies (8 atoms, 4×4×4 k-mesh, bands at 2 k-points): 32 s on 16 vCPUs (AMD EPYC).", "r²SCAN+SOC single point with band energies (8 atoms, 4×4×4 k-mesh, with a search for the band edges): 60 s on 16 vCPUs (AMD EPYC).", "Together these used 25 vCPU-minutes.", "Of these, the runs added for a study of the band edges with spin–orbit coupling used 16 vCPU-minutes."]}}